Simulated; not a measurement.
{"material": "P-3m1 PtSe₂(0001) on Pna2₁ CdP₂(100)", "family": "metals on semiconductors and insulators", "design": {"substrate": "CdP2", "film": "PtSe2", "fit": 1}, "method": "One abrupt interface between two stoichiometric slabs in vacuum, at 0 K, with the film strained to the substrate. Indices are on the axes of each space group's standard setting. Each crystal was relaxed beforehand in r²SCAN+rVV10 in VASP. The learned potential PET-MAD ranked its faces and endings, and with D3 chose the arrangement, and but for magnetic metals and some other magnets set the film's thinning and inner displacements and each slab's far face, which DFT holds as they are. r²SCAN+rVV10 in our DFT code (PAW, 480 eV, dipole correction) relaxed up to 6 Å on each side of the interface, and the same atoms of each slab alone, for up to three pairs of endings. The values are those of the pair with the highest work of separation less the cost of its two cuts, which is the potential's less what the bare slabs gain in DFT. Band edges are those of the unstrained bulk crystals in HSE06, plus any spin–orbit shift from r²SCAN in VASP, lined up by the atoms' potentials in each slab's middle, and followed to the interface along any field there.", "check_against_measurements": {"summary": "The barriers were compared with published measurements on 249 pairs, whatever face was measured and with a pair's two barriers related by its measured gap, and were 0.45 eV off for electrons and 0.53 for holes (root mean square), with the largest misses on wide gaps. Their differences between two substrates under one metal beat predicting none, though for electrons only narrowly without the gaps of over 5 eV, but those between two metals on one substrate didn't: they were 0.44 eV off against 0.38, though 70% of those measured at 0.2 eV or more had the right sign. The works were compared with those of 62 pairs, mostly from liquid drops on ceramics or glass and then raised by 28% (the median by which the solid metals' calculated surface energies exceed their liquids' measured surface tensions), and were 0.76 J/m² too high on average, most of all on nitrides, SiC and diamond, and their differences were worse than predicting none (1.04 against 0.54 J/m²). The dipole is unchecked. Where two metals' barriers were calculated to differ by 0.65 eV or more, the measured difference was typically a third of that, so a ranking of metals is the calculation's, and may not hold in real contacts. The 25 electron barriers that were calculated at 0.6 eV or less, with 1.5 eV or more for holes, were 0.5 eV too low on average. About a fifth of the library was added after this comparison: most of its magnets, ordered alloys and semimetals, every crystal of over 24 atoms, and those with Pr, Nd or a noble gas. Eleven electron barriers with those metals, seven of them Cr's, were then 0.77 eV off, or 0.43 without Cr on BN, which was 2.2 eV too low. Three more were stopped unfinished.", "properties": {"electron barrier": {"bar": "missed, with an error in a change of substrate of 0.63 eV, against a bar of 0.40 and 1.31 for predicting no change", "least_change_taken_as_resolved": "0.65 eV"}, "hole barrier": {"bar": "missed, with an error in a change of substrate of 0.80 eV, against a bar of 0.40 and 1.71 for predicting no change", "least_change_taken_as_resolved": "0.8 eV"}}, "failed": {"a barrier's change between two metals on one substrate": "an error of 0.44 eV, against a bar of 0.40 and 0.38 for predicting no change", "work of separation": "an error in a change of 1.04 J/m², against a bar of 0.45 and 0.54 for predicting no change"}}, "known_limit": "Against measurements of liquid metals on crystals with a gap, this method's works of separation did worse than predicting no change. They are those of ideal, clean faces, and can be many times the measured ones, above all on diamond, SiC and nitrides.", "warnings": ["Nothing tests how far the two crystals would react in time, or whether this interface could be grown. Other faces, endings or oxygen contents can give very different values."], "caution": "Some of these results are doubtful; see the notes after them.", "substrate": {"formula": "CdP2", "space_group": "Pna2_1", "lattice_lengths_A": [9.919, 5.402, 5.17], "face": "(100)", "cells_in_the_ending": 1, "outer_planes_before_relaxing": "Cd, P at 0.3 Å, P₂ at 1.5 Å, P at 2.7 Å", "on_the_relaxed_bare_face": "each element's outermost atom lies at a depth of 0.0 Å for P and 0.3 Å for Cd", "hse06_gap_eV": 2.12, "r2scan_rvv10_gap_without_spin_orbit_coupling_eV": 1.6, "spin_orbit_coupling_included": true, "bare_ionisation_energy_eV": 5.06, "bare_electron_affinity_eV": 2.95}, "film": {"formula": "PtSe2", "space_group": "P-3m1", "lattice_lengths_A": [3.73, 3.73, 5.346], "face": "(0001)", "cells_in_the_ending": 1, "outer_planes_before_relaxing": "Se, Pt at 1.3 Å, Se at 2.6 Å", "on_the_relaxed_bare_face": "each element's outermost atom lies at a depth of 0.0 Å for Se and 1.3 Å for Pt", "note": "The lattice lengths are the unstrained crystal's, and the bare levels the strained film's.", "bare_work_function_eV": 4.94}, "fit": "12 cells of PtSe₂(0001) on 5 of CdP₂(100), with [11-20] along [01-1], in 139.7 Å² and 228 atoms; the film is strained by +1.2% and −4.6% in the plane and +3.0% along its normal", "values": {"electron_barrier_eV": 1.67, "hole_barrier_eV": 0.44, "work_of_separation_J_per_m2": 0.42, "shortest_distance_across_A": 2.86, "interface_dipole_eV": 0.32}, "standard_errors": {"electron_barrier_eV": 0.21, "hole_barrier_eV": 0.21, "interface_dipole_eV": 0.21}, "definitions": {"electron_barrier_eV": "The substrate's conduction edge less the Fermi level.", "hole_barrier_eV": "The Fermi level less the substrate's valence edge.", "work_of_separation_J_per_m2": "The energy to part the interface into two relaxed slabs, with the film still strained.", "shortest_distance_across_A": "The shortest distance between an atom of the substrate and one of the film.", "interface_dipole_eV": "How far joining raises the film's levels against the substrate's, from where a common vacuum level puts them.", "standard_errors": "Rough allowances for tied endings, a field in a slab, charge in r²SCAN's bands or a semimetal's gap on the k-mesh. They aren't statistical, and leave out the method's own error."}, "search": ["the learned potential PET-MAD, with D3's dispersion, relaxed 32 placings, and has a work of separation of 0.53 J/m² for this one", "CdP₂ ends, before relaxing and in one cell of its face, in Cd, P at 0.3 Å, P₂ at 1.5 Å, P at 2.7 Å", "PtSe₂ ends, before relaxing and in one cell of its face, in Se, Pt at 1.3 Å, Se at 2.6 Å"], "other_endings": [], "bonding": "shortest distance across 2.86 Å (Se–Cd, the film's atom first); contacts within 1.17 times their covalent radii and 0.7 Å of both atoms' shortest: Se–Cd 3.6 per nm² at 2.86–3.03 Å", "structure": {"cell_A": [[5.17, 5.402, 0.0], [-15.51, 10.805, 0.0], [0.0, 0.0, 48.0]], "symbols": "Cd P P P P Cd Cd P P P P Cd Cd P P P P Cd Cd P P P P Cd Cd P P P P Cd Cd P P P P Cd Cd P P P P Cd Cd P P P P Cd Cd P P P P Cd Cd P P P P Cd Cd P P P P Cd Cd P P P P Cd Cd P P P P Cd Cd P P P P Cd Cd P P P P Cd Cd P P P P Cd Cd P P P P Cd Cd P P P P Cd Cd P P P P Cd Cd P P P P Cd Se Pt Se Se Pt Se Se Pt Se Se Pt Se Se Pt Se Se Pt Se Se Pt Se Se Pt Se Se Pt Se Se Pt Se Se Pt Se Se Pt Se Se Pt Se Se Pt Se Se Pt Se Se Pt Se Se Pt Se Se Pt Se Se Pt Se Se Pt Se Se Pt Se Se Pt Se Se Pt Se Se Pt Se Se Pt Se Se Pt Se Se Pt Se Se Pt Se Se Pt Se Se Pt Se Se Pt Se Se Pt Se Se Pt Se Se Pt Se Se Pt Se Se Pt Se", "substrate_atoms": 120, "positions_from_the_learned_potential_A": [[-7.55, 11.45, 7.4], [-10.99, 7.9, 7.12], [-12.1, 9.24, 8.41], [-9.63, 12.3, 8.56], [-8.55, 13.82, 9.67], [-10.33, 15.65, 10.01], [-7.75, 12.96, 11.9], [-5.96, 11.12, 12.23], [-12.15, 9.58, 13.36], [-9.57, 12.03, 13.48], [-13.72, 10.49, 14.61], [-10.34, 14.05, 14.94], [-7.75, 11.35, 16.86], [-11.13, 7.79, 17.19], [-12.15, 9.33, 18.32], [-9.57, 12.28, 18.44], [-8.55, 13.82, 19.57], [-10.34, 15.67, 19.9], [-7.74, 12.92, 21.79], [-5.96, 11.1, 22.13], [-12.15, 9.55, 23.17], [-9.53, 11.97, 23.38], [-13.58, 10.46, 24.57], [-10.28, 14.04, 24.73], [-2.38, 6.05, 7.4], [-0.65, 7.9, 7.12], [-1.76, 9.24, 8.41], [-4.46, 6.9, 8.56], [-3.38, 8.42, 9.67], [-5.16, 10.25, 10.01], [-2.58, 7.56, 11.9], [-0.79, 5.72, 12.23], [-1.81, 9.58, 13.36], [-4.4, 6.63, 13.48], [-3.38, 10.49, 14.61], [-5.17, 8.64, 14.94], [-2.58, 5.94, 16.86], [-0.79, 7.79, 17.19], [-1.81, 9.33, 18.32], [-4.4, 6.88, 18.44], [-3.38, 8.42, 19.57], [-5.17, 10.26, 19.9], [-2.58, 7.57, 21.81], [-0.81, 5.72, 22.12], [-1.85, 9.57, 23.28], [-4.42, 6.58, 23.31], [-3.3, 10.56, 24.62], [-5.06, 8.65, 24.71], [-7.55, 6.05, 7.4], [-5.82, 7.9, 7.12], [-6.93, 9.24, 8.41], [-9.63, 6.9, 8.56], [-8.55, 8.42, 9.67], [-10.33, 10.25, 10.01], [-7.75, 7.56, 11.9], [-5.96, 5.72, 12.23], [-6.98, 9.58, 13.36], [-4.4, 12.03, 13.48], [-8.55, 10.49, 14.61], [-10.34, 8.64, 14.94], [-7.75, 5.94, 16.86], [-5.96, 7.79, 17.19], [-6.98, 9.33, 18.32], [-9.57, 6.88, 18.44], [-8.55, 8.42, 19.57], [-10.34, 10.26, 19.9], [-7.77, 7.55, 21.82], [-6.03, 5.69, 22.11], [-7.0, 9.57, 23.24], [-4.37, 11.98, 23.4], [-8.43, 10.56, 24.58], [-10.22, 8.7, 24.67], [-12.72, 11.45, 7.4], [-10.99, 13.3, 7.12], [3.41, 3.84, 8.41], [0.71, 1.5, 8.56], [1.79, 3.02, 9.67], [0.01, 4.85, 10.01], [-12.92, 12.96, 11.9], [-11.13, 11.12, 12.23], [3.36, 4.18, 13.36], [0.77, 1.23, 13.48], [1.79, 5.08, 14.61], [0.0, 3.24, 14.94], [-12.92, 11.35, 16.86], [-11.13, 13.19, 17.19], [3.36, 3.93, 18.32], [0.77, 1.48, 18.44], [1.79, 3.02, 19.57], [0.0, 4.86, 19.9], [-12.92, 12.97, 21.83], [-11.14, 11.13, 22.11], [3.34, 4.21, 23.24], [0.84, 1.14, 23.44], [1.88, 5.19, 24.56], [0.12, 3.29, 24.7], [2.79, 6.05, 7.4], [-0.65, 2.5, 7.12], [-1.76, 3.84, 8.41], [0.71, 6.9, 8.56], [-3.38, 3.02, 9.67], [-5.16, 4.85, 10.01], [-2.58, 2.16, 11.9], [4.38, 5.72, 12.23], [-1.81, 4.18, 13.36], [0.77, 6.63, 13.48], [-3.38, 5.08, 14.61], [0.0, 8.64, 14.94], [2.59, 5.94, 16.86], [-0.79, 2.38, 17.19], [-1.81, 3.93, 18.32], [0.77, 6.88, 18.44], [-3.38, 3.02, 19.57], [-5.17, 4.86, 19.9], [-2.55, 2.18, 21.82], [4.4, 5.74, 22.14], [-1.84, 4.2, 23.28], [0.8, 6.6, 23.35], [-3.35, 5.2, 24.55], [0.08, 8.65, 24.76], [-3.19, 10.77, 40.88], [-5.2, 10.13, 39.53], [-3.77, 8.58, 38.21], [-3.2, 10.57, 35.45], [-5.21, 9.93, 34.11], [-3.78, 8.39, 32.76], [-3.22, 10.36, 29.93], [-5.23, 9.71, 28.59], [-3.81, 8.12, 27.27], [-5.77, 8.07, 40.88], [-7.79, 7.43, 39.53], [-6.35, 5.88, 38.21], [-5.78, 7.86, 35.45], [-7.8, 7.23, 34.11], [-6.36, 5.69, 32.76], [-5.81, 7.66, 29.93], [-7.8, 7.0, 28.57], [-6.33, 5.46, 27.24], [-4.91, 4.47, 40.88], [-1.76, 9.23, 39.53], [-0.32, 7.68, 38.21], [-4.92, 4.26, 35.45], [-1.77, 9.03, 34.11], [-0.33, 7.49, 32.76], [-4.98, 4.08, 30.01], [-1.77, 8.83, 28.61], [-0.28, 7.32, 27.3], [1.12, 6.27, 40.88], [-0.89, 5.63, 39.53], [0.54, 4.08, 38.21], [1.11, 6.06, 35.45], [-0.9, 5.43, 34.11], [0.53, 3.89, 32.76], [1.11, 5.81, 30.06], [-0.91, 5.2, 28.72], [0.48, 3.59, 27.43], [-2.33, 7.17, 40.88], [-4.34, 6.53, 39.53], [-2.91, 4.98, 38.21], [-2.34, 6.96, 35.45], [-4.35, 6.33, 34.11], [-2.92, 4.79, 32.76], [-2.34, 6.79, 29.98], [-4.36, 6.09, 28.65], [-2.89, 4.51, 27.42], [-1.47, 3.57, 40.88], [-3.48, 2.92, 39.53], [3.13, 6.78, 38.21], [-1.48, 3.36, 35.45], [-3.49, 2.72, 34.11], [3.12, 6.59, 32.76], [-1.53, 3.2, 30.13], [-3.49, 2.51, 28.77], [3.14, 6.41, 27.42], [4.57, 5.37, 40.88], [2.55, 4.73, 39.53], [-11.52, 13.99, 38.21], [4.56, 5.16, 35.45], [2.54, 4.53, 34.11], [-11.53, 13.79, 32.76], [4.53, 4.93, 30.08], [2.56, 4.31, 28.69], [-11.51, 13.59, 27.29], [1.98, 2.67, 40.88], [-0.03, 2.02, 39.53], [-14.11, 11.28, 38.21], [1.97, 2.46, 35.45], [-0.04, 1.82, 34.11], [-14.12, 11.09, 32.76], [2.03, 2.26, 30.06], [-0.07, 1.61, 28.84], [-14.21, 10.93, 27.45], [-12.67, 9.87, 40.88], [-9.51, 14.63, 39.53], [-8.08, 13.09, 38.21], [-12.68, 9.66, 35.45], [-9.52, 14.43, 34.11], [-8.09, 12.89, 32.76], [-12.69, 9.47, 30.01], [-9.53, 14.21, 28.71], [-8.12, 12.71, 27.29], [-6.64, 11.67, 40.88], [-8.65, 11.03, 39.53], [-7.21, 9.48, 38.21], [-6.65, 11.47, 35.45], [-8.66, 10.83, 34.11], [-7.23, 9.29, 32.76], [-6.66, 11.24, 29.94], [-8.66, 10.6, 28.58], [-7.21, 9.04, 27.22], [-10.08, 12.57, 40.88], [-12.1, 11.93, 39.53], [-10.66, 10.38, 38.21], [-10.09, 12.37, 35.45], [-12.11, 11.73, 34.11], [-10.67, 10.19, 32.76], [-10.07, 12.1, 29.97], [-12.12, 11.5, 28.65], [-10.71, 9.94, 27.28], [-9.22, 8.97, 40.88], [-11.23, 8.33, 39.53], [-4.63, 12.18, 38.21], [-9.23, 8.76, 35.45], [-11.24, 8.13, 34.11], [-4.64, 11.99, 32.76], [-9.21, 8.55, 29.93], [-11.27, 7.91, 28.66], [-4.68, 11.81, 27.26]], "relaxed_positions_A": [[-7.55, 11.45, 7.4], [-10.99, 7.9, 7.12], [-12.1, 9.24, 8.41], [-9.63, 12.3, 8.56], [-8.55, 13.82, 9.67], [-10.33, 15.65, 10.01], [-7.75, 12.96, 11.9], [-5.96, 11.12, 12.23], [-12.15, 9.58, 13.36], [-9.57, 12.03, 13.48], [-13.72, 10.49, 14.61], [-10.34, 14.05, 14.94], [-7.75, 11.35, 16.86], [-11.13, 7.79, 17.19], [-12.15, 9.33, 18.32], [-9.57, 12.28, 18.44], [-8.55, 13.82, 19.57], [-10.34, 15.67, 19.9], [-7.74, 12.93, 21.79], [-5.96, 11.1, 22.14], [-12.17, 9.57, 23.2], [-9.55, 12.0, 23.39], [-13.57, 10.53, 24.61], [-10.25, 14.1, 24.68], [-2.38, 6.05, 7.4], [-0.65, 7.9, 7.12], [-1.76, 9.24, 8.41], [-4.46, 6.9, 8.56], [-3.38, 8.42, 9.67], [-5.16, 10.25, 10.01], [-2.58, 7.56, 11.9], [-0.79, 5.72, 12.23], [-1.81, 9.58, 13.36], [-4.4, 6.63, 13.48], [-3.38, 10.49, 14.61], [-5.17, 8.64, 14.94], [-2.58, 5.94, 16.86], [-0.79, 7.79, 17.19], [-1.81, 9.33, 18.32], [-4.4, 6.88, 18.44], [-3.38, 8.42, 19.57], [-5.17, 10.26, 19.9], [-2.59, 7.55, 21.81], [-0.82, 5.7, 22.15], [-1.89, 9.56, 23.32], [-4.44, 6.6, 23.33], [-3.31, 10.6, 24.67], [-5.07, 8.69, 24.64], [-7.55, 6.05, 7.4], [-5.82, 7.9, 7.12], [-6.93, 9.24, 8.41], [-9.63, 6.9, 8.56], [-8.55, 8.42, 9.67], [-10.33, 10.25, 10.01], [-7.75, 7.56, 11.9], [-5.96, 5.72, 12.23], [-6.98, 9.58, 13.36], [-4.4, 12.03, 13.48], [-8.55, 10.49, 14.61], [-10.34, 8.64, 14.94], [-7.75, 5.94, 16.86], [-5.96, 7.79, 17.19], [-6.98, 9.33, 18.32], [-9.57, 6.88, 18.44], [-8.55, 8.42, 19.57], [-10.34, 10.26, 19.9], [-7.77, 7.54, 21.81], [-6.03, 5.66, 22.13], [-7.03, 9.58, 23.25], [-4.39, 12.0, 23.41], [-8.42, 10.61, 24.62], [-10.2, 8.74, 24.61], [-12.72, 11.45, 7.4], [-10.99, 13.3, 7.12], [3.41, 3.84, 8.41], [0.71, 1.5, 8.56], [1.79, 3.02, 9.67], [0.01, 4.85, 10.01], [-12.92, 12.96, 11.9], [-11.13, 11.12, 12.23], [3.36, 4.18, 13.36], [0.77, 1.23, 13.48], [1.79, 5.08, 14.61], [0.0, 3.24, 14.94], [-12.92, 11.35, 16.86], [-11.13, 13.19, 17.19], [3.36, 3.93, 18.32], [0.77, 1.48, 18.44], [1.79, 3.02, 19.57], [0.0, 4.86, 19.9], [-12.93, 12.98, 21.84], [-11.14, 11.14, 22.12], [3.31, 4.22, 23.28], [0.81, 1.18, 23.46], [1.88, 5.25, 24.62], [0.13, 3.33, 24.67], [2.79, 6.05, 7.4], [-0.65, 2.5, 7.12], [-1.76, 3.84, 8.41], [0.71, 6.9, 8.56], [-3.38, 3.02, 9.67], [-5.16, 4.85, 10.01], [-2.58, 2.16, 11.9], [4.38, 5.72, 12.23], [-1.81, 4.18, 13.36], [0.77, 6.63, 13.48], [-3.38, 5.08, 14.61], [0.0, 8.64, 14.94], [2.59, 5.94, 16.86], [-0.79, 2.38, 17.19], [-1.81, 3.93, 18.32], [0.77, 6.88, 18.44], [-3.38, 3.02, 19.57], [-5.17, 4.86, 19.9], [-2.56, 2.17, 21.82], [4.4, 5.73, 22.16], [-1.87, 4.19, 23.32], [0.78, 6.62, 23.36], [-3.36, 5.23, 24.6], [0.09, 8.68, 24.71], [-3.17, 10.75, 41.04], [-5.18, 10.11, 39.69], [-3.75, 8.57, 38.36], [-3.18, 10.55, 35.6], [-5.19, 9.91, 34.26], [-3.76, 8.38, 32.91], [-3.22, 10.36, 29.92], [-5.23, 9.71, 28.59], [-3.8, 8.13, 27.26], [-5.75, 8.05, 41.04], [-7.77, 7.41, 39.69], [-6.33, 5.87, 38.36], [-5.76, 7.85, 35.6], [-7.78, 7.21, 34.26], [-6.34, 5.68, 32.91], [-5.81, 7.65, 29.92], [-7.81, 7.01, 28.57], [-6.34, 5.47, 27.24], [-4.89, 4.45, 41.04], [-1.74, 9.21, 39.69], [-0.3, 7.67, 38.36], [-4.9, 4.25, 35.6], [-1.75, 9.01, 34.26], [-0.31, 7.48, 32.91], [-4.99, 4.09, 30.0], [-1.77, 8.83, 28.61], [-0.28, 7.29, 27.33], [1.14, 6.25, 41.04], [-0.87, 5.61, 39.69], [0.56, 4.07, 38.36], [1.13, 6.05, 35.6], [-0.88, 5.41, 34.26], [0.55, 3.87, 32.91], [1.11, 5.83, 30.12], [-0.91, 5.22, 28.77], [0.5, 3.61, 27.5], [-2.31, 7.15, 41.04], [-4.32, 6.51, 39.69], [-2.89, 4.97, 38.36], [-2.32, 6.95, 35.6], [-4.33, 6.31, 34.26], [-2.9, 4.77, 32.91], [-2.36, 6.81, 30.0], [-4.36, 6.1, 28.64], [-2.87, 4.52, 27.42], [-1.45, 3.55, 41.04], [-3.46, 2.91, 39.69], [3.14, 6.77, 38.36], [-1.46, 3.35, 35.6], [-3.47, 2.71, 34.26], [3.13, 6.58, 32.91], [-1.55, 3.23, 30.16], [-3.5, 2.51, 28.79], [3.16, 6.4, 27.48], [4.59, 5.35, 41.04], [2.57, 4.71, 39.69], [-11.5, 13.97, 38.36], [4.58, 5.15, 35.6], [2.56, 4.51, 34.26], [-11.51, 13.78, 32.91], [4.53, 4.93, 30.15], [2.55, 4.32, 28.77], [-11.53, 13.6, 27.37], [2.0, 2.65, 41.04], [-0.01, 2.01, 39.69], [-14.09, 11.27, 38.36], [1.99, 2.45, 35.6], [-0.02, 1.81, 34.26], [-14.1, 11.08, 32.91], [2.03, 2.26, 30.14], [-0.07, 1.63, 28.92], [-14.21, 10.94, 27.5], [-12.65, 9.85, 41.04], [-9.49, 14.62, 39.69], [-8.06, 13.07, 38.36], [-12.66, 9.65, 35.6], [-9.5, 14.42, 34.26], [-8.07, 12.88, 32.91], [-12.68, 9.46, 30.06], [-9.54, 14.22, 28.77], [-8.13, 12.72, 27.32], [-6.62, 11.65, 41.04], [-8.63, 11.01, 39.69], [-7.2, 9.47, 38.36], [-6.63, 11.45, 35.6], [-8.64, 10.81, 34.26], [-7.21, 9.28, 32.91], [-6.66, 11.23, 29.94], [-8.67, 10.61, 28.6], [-7.23, 9.06, 27.23], [-10.06, 12.56, 41.04], [-12.08, 11.91, 39.69], [-10.64, 10.37, 38.36], [-10.07, 12.35, 35.6], [-12.09, 11.71, 34.26], [-10.65, 10.18, 32.91], [-10.07, 12.1, 30.02], [-12.12, 11.52, 28.73], [-10.74, 9.96, 27.32], [-9.2, 8.95, 41.04], [-11.21, 8.31, 39.69], [-4.61, 12.17, 38.36], [-9.21, 8.75, 35.6], [-11.22, 8.11, 34.26], [-4.62, 11.98, 32.91], [-9.21, 8.54, 29.94], [-11.27, 7.92, 28.68], [-4.69, 11.82, 27.26]], "largest_force_eV_per_A": 0.018}, "notes_on_the_results": {"warnings": ["PtSe₂ has few states at its Fermi level, which its faces, strain or doping can therefore move, and it's calculated without spin–orbit coupling. On this k-mesh its slab shows a gap of 0.41 eV, within which that level is unsure, and the standard errors allow half of it.", "The calculated cell of PtSe₂ differs in shape from its measured one by over 5%, so the fit and the strains may not be the real crystal's."]}, "run_times": ["structure search with the learned potential PET-MAD and D3 (228 atoms): 220 s on 16 vCPUs (Intel Xeon).", "r²SCAN+rVV10 potentials and edges of a bulk crystal in our DFT code (12 atoms): 7 s on 16 vCPUs (AMD EPYC).", "HSE06 band edges of a bulk crystal in our DFT code (12 atoms): 13 s on 16 vCPUs (AMD EPYC).", "r²SCAN+rVV10 relaxation of a slab in our DFT code, 3 runs (108 to 228 atoms): 162 to 948 s each on 16 vCPUs (AMD EPYC, Intel Xeon).", "r²SCAN+rVV10 single point of a slab in our DFT code (228 atoms): 474 s on 60 vCPUs (Intel Xeon).", "r²SCAN+rVV10 single point of a slab in our DFT code, 2 runs (108 to 120 atoms): 167 to 198 s each on 16 vCPUs (AMD EPYC)."]}